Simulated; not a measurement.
{"reaction": "[Ru(C₂H₄NO₂)(H₂O)₄]²⁺ + C₂H₄NO₂⁻ ⇌ [Ru(C₂H₄NO₂)₂(H₂O)₂]⁺ + 2 H₂O", "what": "Binding of C₂H₄NO₂⁻, to give Ru(III) with 2 × glycinate, at a net charge of +1", "ligand": {"name": "glycinate", "as_a_neutral_molecule": "C₂H₅NO₂", "SMILES_without_its_movable_protons,_and_with_its_donors_numbered": "[NH2:1]CC([O-:2])=[O:3]"}, "about": "An equilibrium in water at 25 °C and infinite dilution, of the sort that decides what wet etches, cleans and polishes dissolve and keep in solution. A complex here has one central atom, and is given in its lowest form found, with whatever number of bound waters that has. Ions and ligands are crossed to fill series, so many of these species would really precipitate, polymerise or react further, or form too slowly to be seen, and none of that is considered.", "series": ["Binding of C₂H₄NO₂⁻, to give M(III) with 2 × glycinate, at a net charge of +1", "Binding of L, with a charge of −1, to give Ru(III) with 2 × L, at a net charge of +1", "Binding of C₂H₄NO₂⁻, to give Ru(III) with n × glycinate, at a net charge of +3 − n"], "method": {"solvent": "There are two models of the water, both inside a continuum. The fuller one gives each solute 12 explicit outer waters, beyond any that are bound to its centre. The other has no outer waters. The continuum has no hydrogen bonds, and hydrates small or highly charged ions too weakly, so without outer waters a reaction that neutralises charge is often too favourable by many powers of ten.", "structures": "The learned potential OrbMol-v2, with a cheap continuum and corrections from DFT, searched the number of bound waters, the donors, the protons' places, the shape and the conformation. The lowest forms were then relaxed in B3LYP-D4 by PySCF, in C-PCM water with SMD's radii, with def2-SVP on H to F, def2-TZVP on heavier atoms (less the main groups' f functions), and diffuse functions on N, chalcogens and halogens. They were ranked by their free energy in ωB97M-V, the main method, less 8 kJ/mol for each bound water, which is our estimate of its gain from outer waters. The lowest was given outer waters, as were any close second and any likely form with one or two more bound waters, which may last only among outer ones. The lowest of those was then taken, by that method and the potential's vibrations, or by DFT's own where those were in doubt. It's used in every method. The model with no outer waters uses the form from which that cluster was begun, which needn't be its own lowest. Except under its clusters, a species is described below as it is with no outer waters.", "outer_waters": "The learned potential searched about 250 arrangements of the outer waters on that form, and B3LYP-D4 relaxed the whole of the likeliest cluster in which the solute keeps its protons and ligands. Its vibrations are from one-sided differences of DFT's forces, less the potential's estimate of their anharmonic error. A solute X has the chemical potential of X(H₂O)₁₂, less that of (H₂O)₁₂ at a twelfth of the liquid's concentration. One minimum so stands for the liquid's many arrangements. Bound waters may come off as it relaxes, which leaves more than 12 outer ones, and those further ones are subtracted at water's own chemical potential. The solute's conformation isn't searched again among the waters, so it may keep an inner hydrogen bond that they would really open. A free ligand, or an ion with only water's ligands, usually has the mean of two or three independent searches. Any CCSD(T) value with outer waters is ωB97M-V's, plus what CCSD(T) changes in the reaction without them, in which each proton is for this counted as H₃O⁺ less H₂O. There is none if a species has another form among the waters.", "free_energies": "All methods share the terms for nuclear motion: a rigid rotor with B3LYP-D4's unscaled harmonic vibrations, from differences of its forces, with Grimme's free-rotor entropy for modes under about 100 cm⁻¹. Small imaginary wavenumbers, which waters' nearly free turns often give, count as real. The terms include the spin's multiplicity and the symmetry number, which for a complex and its clusters is that of its donors on the nearest ideal polyhedron, halved if it's chiral and its ligand isn't. A linear complex has the whole molecule's, if that is larger. Other forms, conformers and orbital degeneracy aren't counted. Solutes are at 1 mol/L, and water is the pure liquid.", "energies": "Final energies are single points by PySCF, in the def2-TZVPD basis with density fitting, in SMD's continuum of water at 25 °C, with SMD18's radii for Br and I and at least 2 Å for each metal. Elements past Kr have def2's scalar-relativistic core potentials, and there is no other relativity, no spin–orbit coupling and no counterpoise correction. The second continuum is C-PCM, with 1.2 times the van der Waals radii (1.32 Å for H, and at least 2.4 Å for metals) and no surface tensions. The values in a vacuum are on the same structures. There most ions with two or more negative charges don't bind their last electrons, which only the basis holds in. Open shells are unrestricted. Several fillings of the centre's open shell were tried where its levels lie close.", "water": "With outer waters, a water molecule's chemical potential is the step from (H₂O)₁₂ to (H₂O)₁₃, by the means of about 16 searches of each. Without them, it's that of one molecule in the continuum, at 55.34 mol/L.", "properties": "Charges, spins and Wiberg's bond orders are of ωB97M-V's orbitals in SMD, in intrinsic atomic orbitals that are built on the free atoms' Hartree–Fock orbitals. The frontier levels are that calculation's too, where the lowest empty one is often a diffuse state, and the dipole is about the centre of mass.", "tests": "Of 464 species that were searched again with twice the starts, 13 came out over 14 kJ/mol lower with outer waters, which is 2.5 powers of ten in a constant, and 13 as much higher. The largest fall was 25 kJ/mol. Of 925 searches of outer waters on ions that had several, 1 ended over 25 kJ/mol above their middle one, or the lower of two. Such a stray is left out, but wouldn't be noticed in a complex with a ligand, which nearly always has only one. In 189 reactions with no outer waters, ωB97M-V/def2-QZVPPD was 2.9 kJ/mol from the main method on average (4.2% of their free energies' mean size). In 189 reactions with no outer waters, ωB97M-V by Psi4 was 0.9 kJ/mol from the main method on average (1.3% of their free energies' mean size).", "runs": "The runs below include those on rival forms, whose warnings needn't apply to the forms that are used."}, "results": [{"model": "with 12 outer waters", "equation": "[Ru(C₂H₄NO₂)(H₂O)₄]²⁺ + C₂H₄NO₂⁻ ⇌ [Ru(C₂H₄NO₂)₂(H₂O)₂]⁺ + 2 H₂O", "known_error": "Against 553 binding constants that were measured, or follow from measured constants, ωB97M-V's values with 12 outer waters were 2.5 powers of ten off on average (50% of their mean size), with a mean error of +1.8. The other methods' average misses were: PBE0-D3(BJ) 3.3, r²SCAN-D4 2.9, CCSD(T) 2.5 (on 131). Between like-charged cases that differ only in the ion or the ligand, the 2741 changes were off by 67% of their measured mean size, and 92% of the 1754 of a power of ten or more had the right sign. Within one oxidation state, the 2708 changes were off by 67% of their measured mean size, and 92% of the 1736 of a power of ten or more had the right sign. The check of ωB97M-V, whose marks were 2 powers of ten, 50% and 85%, was missed. For the 172 with a ligand that we class, like this one, as binding by two donors, the mean error was +2.3, with a standard deviation of 1.8. For the 137 with this case's charges, the mean error was +1.3, with a standard deviation of 2.0. For the 20 with this ligand, the mean error was +0.5, with a standard deviation of 1.9. Too few have this ion to give an error for those.", "scatter": "Independent searches of one solute's outer waters scatter by about 6 kJ/mol, which here is a standard deviation of about 1.5 in the value.", "log₁₀ K of binding": {"ωB97M-V": 14.5, "PBE0-D3(BJ)": 16.2, "r²SCAN-D4": 14.4}, "agreement": "The 3 methods agree in sign, and span 1.8, or 12% of ωB97M-V's value. They share the structures and the model of the water, whose errors aren't in that spread."}, {"model": "with no outer waters", "equation": "[Ru(C₂H₄NO₂)(H₂O)₄]²⁺ + C₂H₄NO₂⁻ ⇌ [Ru(C₂H₄NO₂)₂(H₂O)₂]⁺ + 2 H₂O", "known_error": "Against 553 binding constants that were measured, or follow from measured constants, ωB97M-V's values with no outer waters were 9.3 powers of ten off on average (185% of their mean size), with a mean error of +9.3. The other methods' average misses were: PBE0-D3(BJ) 10.0, r²SCAN-D4 10.1, LC-ωPBE-D3(BJ) 10.4, CCSD(T) 9.1 (on 188). Between like-charged cases that differ only in the ion or the ligand, the 2741 changes were off by 121% of their measured mean size, and 93% of the 1754 of a power of ten or more had the right sign. Within one oxidation state, the 2708 changes were off by 120% of their measured mean size, and 93% of the 1736 of a power of ten or more had the right sign. The check of ωB97M-V, whose marks were 2 powers of ten, 50% and 85%, was missed. For the 172 with a ligand that we class, like this one, as binding by two donors, the mean error was +9.8, with a standard deviation of 4.6. For the 137 with this case's charges, the mean error was +7.7, with a standard deviation of 4.2. For the 20 with this ligand, the mean error was +7.0, with a standard deviation of 3.0. Too few have this ion to give an error for those.", "log₁₀ K of binding": {"ωB97M-V": 22.7, "PBE0-D3(BJ)": 23.9, "r²SCAN-D4": 23.7, "LC-ωPBE-D3(BJ)": 24.0}, "agreement": "The 4 methods agree in sign, and span 1.3, or 6% of ωB97M-V's value. They share the structures and the model of the water, whose errors aren't in that spread.", "in_another_continuum": {"ωB97M-V in C-PCM": 30.4}}], "free_energy's_parts_kJ_per_mol": {"ωB97M-V energy in a vacuum": -933.7, "ωB97M-V SMD solvation": 809.8, "B3LYP-D4 nuclear motion, with spin and symmetry": -5.6, "total with no outer waters": -129.5, "ωB97M-V change to the model with outer waters": 46.5, "total with 12 outer waters": -83.0}, "species": [{"species": "[Ru(C₂H₄NO₂)(H₂O)₄]²⁺", "spin": "doublet", "spins_tried": ["doublet"], "ωB97M-V_⟨S²⟩": 0.752, "coordination_number": 6, "shape": "octahedral", "opposite_each_other": ["H₂O and H₂O", "H₂O and amine N of C₂H₄NO₂", "H₂O and carboxyl O of C₂H₄NO₂"], "bonds_to_the_centre": [{"donor": "carboxyl O of C₂H₄NO₂", "B3LYP-D4_lengths_Å": [1.966], "ωB97M-V_bond_orders": [0.56]}, {"donor": "amine N of C₂H₄NO₂", "B3LYP-D4_lengths_Å": [2.074], "ωB97M-V_bond_orders": [0.48]}, {"donor": "H₂O", "B3LYP-D4_lengths_Å": [2.046, 2.047, 2.082, 2.142], "ωB97M-V_bond_orders": [0.39, 0.38, 0.33, 0.27]}], "ωB97M-V_charges_e": {"Ru": 1.35, "C₂H₄NO₂": -0.25, "H₂O, on average": 0.23}, "ωB97M-V_spin_on_the_centre": 0.91, "most_positive_proton": {"on": "O", "ωB97M-V_charge_e": 0.455, "B3LYP-D4_bond_length_Å": 0.974}, "ωB97M-V_levels_eV": {"highest filled": -9.983, "lowest empty": -1.332}, "ωB97M-V_dipole_D": 19.9, "ωB97M-V_SMD_solvation_energy_kJ_per_mol": -1040.0, "B3LYP-D4_zero_point_energy_kJ_per_mol": 459.1, "symmetry_number": 1, "searched": {"relaxations by the learned potential": 704, "constitutions ranked by DFT": 66, "forms that DFT began to relax": 23}, "other_forms": [{"form": "[Ru(C₂H₅NO₂)(OH)(H₂O)₄]²⁺", "spin": "doublet", "shape": "octahedral", "donors": {"carboxyl O of C₂H₅NO₂": 1, "OH": 1, "H₂O": 4}, "the_ligands'_movable_protons_are_on": {"amine N": 1}, "free_energy_above_it_with_no_outer_waters_kJ_per_mol": {"ωB97M-V": 24.0, "PBE0-D3(BJ)": 25.6, "r²SCAN-D4": 15.2, "LC-ωPBE-D3(BJ)": 31.7}}], "its_clusters_with_outer_waters": [{"hydrogen_bonds_given_to_the_outer_waters": 9, "hydrogen_bonds_taken_from_them": 3, "ωB97M-V_charge_on_them_e": 0.61, "B3LYP-D4_bonds_to_the_centre_Å": {"carboxyl O of C₂H₄NO₂": [1.994], "amine N of C₂H₄NO₂": [2.077], "H₂O": [2.03, 2.067, 2.091, 2.167]}, "ωB97M-V_chemical_potential_less_that_with_no_outer_waters_kJ_per_mol": -52.8}]}, {"species": "C₂H₄NO₂⁻", "spin": "singlet", "most_positive_proton": {"on": "N", "ωB97M-V_charge_e": 0.298, "B3LYP-D4_bond_length_Å": 1.021}, "ωB97M-V_most_negative_donor's_charge_e": -0.8, "ωB97M-V_levels_eV": {"highest filled": -9.152, "lowest empty": 1.204}, "ωB97M-V_dipole_D": 8.14, "ωB97M-V_SMD_solvation_energy_kJ_per_mol": -314.9, "B3LYP-D4_zero_point_energy_kJ_per_mol": 174.2, "symmetry_number": 1, "searched": {"relaxations by the learned potential": 132, "constitutions ranked by DFT": 1, "forms that DFT began to relax": 1}, "its_clusters_with_outer_waters": [{"hydrogen_bonds_given_to_the_outer_waters": 0, "hydrogen_bonds_taken_from_them": 6, "ωB97M-V_charge_on_them_e": -0.44, "ωB97M-V_chemical_potential_less_that_with_no_outer_waters_kJ_per_mol": -21.5}, {"hydrogen_bonds_given_to_the_outer_waters": 0, "hydrogen_bonds_taken_from_them": 6, "ωB97M-V_charge_on_them_e": -0.46, "ωB97M-V_chemical_potential_less_that_with_no_outer_waters_kJ_per_mol": -17.7}, {"hydrogen_bonds_given_to_the_outer_waters": 0, "hydrogen_bonds_taken_from_them": 5, "ωB97M-V_charge_on_them_e": -0.42, "ωB97M-V_chemical_potential_less_that_with_no_outer_waters_kJ_per_mol": -10.9}]}, {"species": "[Ru(C₂H₄NO₂)₂(H₂O)₂]⁺", "spin": "doublet", "spins_tried": ["doublet"], "ωB97M-V_⟨S²⟩": 0.753, "coordination_number": 6, "shape": "octahedral", "opposite_each_other": ["H₂O and carboxyl O of C₂H₄NO₂", "H₂O and carboxyl O of C₂H₄NO₂", "amine N of C₂H₄NO₂ and amine N of C₂H₄NO₂"], "bonds_to_the_centre": [{"donor": "carboxyl O of C₂H₄NO₂", "B3LYP-D4_lengths_Å": [1.982, 1.983], "ωB97M-V_bond_orders": [0.52, 0.52]}, {"donor": "amine N of C₂H₄NO₂", "B3LYP-D4_lengths_Å": [2.111, 2.112], "ωB97M-V_bond_orders": [0.39, 0.39]}, {"donor": "H₂O", "B3LYP-D4_lengths_Å": [2.098, 2.098], "ωB97M-V_bond_orders": [0.31, 0.31]}], "ωB97M-V_charges_e": {"Ru": 1.28, "C₂H₄NO₂, on average": -0.35, "H₂O, on average": 0.21}, "ωB97M-V_spin_on_the_centre": 0.91, "most_positive_proton": {"on": "O", "ωB97M-V_charge_e": 0.449, "B3LYP-D4_bond_length_Å": 0.972}, "ωB97M-V_levels_eV": {"highest filled": -9.604, "lowest empty": -0.905}, "ωB97M-V_dipole_D": 24.28, "ωB97M-V_SMD_solvation_energy_kJ_per_mol": -483.5, "B3LYP-D4_zero_point_energy_kJ_per_mol": 510.6, "symmetry_number": 1.0, "searched": {"relaxations by the learned potential": 1056, "constitutions ranked by DFT": 96, "forms that DFT began to relax": 23}, "B3LYP-D4_harmonic_wavenumbers_cm⁻¹": "50 78 84 93 143 145 169 174 178 183 199 215 234 285 333 379 385 398 399 459 464 479 493 531 535 593 597 679 700 751 766 782 797 917 923 947 950 1057 1059 1132 1139 1171 1173 1301 1314 1319 1323 1367 1370 1415 1418 1592 1594 1619 1623 1684 1694 3081 3082 3144 3145 3471 3472 3534 3534 3722 3725 3798 3798", "B3LYP-D4_atoms_Å": "Ru 0.000 0.000 0.000; N -1.899 -0.919 0.101; C -1.820 -2.032 1.076; C -0.639 -1.876 2.025; O 0.293 -1.024 1.673; O -0.553 -2.550 3.047; H -2.245 -1.265 -0.797; H -2.580 -0.224 0.419; H -1.661 -2.976 0.533; H -2.745 -2.132 1.659; N 1.859 0.979 0.199; C 1.603 2.372 0.636; C 0.222 2.528 1.259; O -0.075 3.532 1.900; O -0.638 1.564 1.037; H 2.412 0.487 0.907; H 2.426 0.978 -0.653; H 1.627 3.035 -0.242; H 2.364 2.726 1.344; O -0.334 1.051 -1.785; O 0.703 -1.632 -1.115; H 0.431 1.339 -2.312; H -0.972 0.664 -2.408; H 1.494 -1.485 -1.660; H 0.075 -2.135 -1.662", "its_clusters_with_outer_waters": [{"hydrogen_bonds_given_to_the_outer_waters": 6, "hydrogen_bonds_taken_from_them": 4, "ωB97M-V_charge_on_them_e": 0.28, "B3LYP-D4_bonds_to_the_centre_Å": {"carboxyl O of C₂H₄NO₂": [2.01, 2.016], "amine N of C₂H₄NO₂": [2.12, 2.12], "H₂O": [2.056, 2.07]}, "ωB97M-V_chemical_potential_less_that_with_no_outer_waters_kJ_per_mol": -41.1}], "the_first_cluster's_B3LYP-D4_atoms_Å": "Ru 0.000 0.000 0.000; N -1.947 -0.810 -0.218; C -2.409 -1.206 1.129; C -1.243 -1.557 2.042; O -0.075 -1.073 1.698; O -1.403 -2.222 3.063; H -1.920 -1.635 -0.822; H -2.629 -0.173 -0.650; H -3.114 -2.048 1.095; H -2.924 -0.352 1.594; N 1.874 0.854 0.503; C 1.658 1.731 1.671; C 0.241 2.280 1.698; O -0.056 3.274 2.364; O -0.650 1.617 1.013; H 2.609 0.163 0.713; H 2.232 1.411 -0.277; H 2.375 2.563 1.706; H 1.784 1.141 2.591; O 0.043 1.103 -1.734; O 0.696 -1.633 -1.064; H 0.933 1.125 -2.193; H -0.657 0.863 -2.412; H 1.655 -1.558 -1.347; H 0.149 -1.842 -1.887; O 0.780 -4.139 0.246; H 0.703 -3.291 -0.243; H 1.260 -4.730 -0.354; O -3.797 1.072 -1.610; H -3.559 1.817 -0.998; H -4.763 1.042 -1.647; O 3.910 -1.247 0.895; H 4.804 -1.248 1.305; H 3.334 -1.848 1.434; O 2.094 -2.735 2.272; H 1.378 -2.063 2.255; H 1.765 -3.392 1.618; O -2.937 2.915 0.169; H -2.120 2.484 0.515; H -2.633 3.748 -0.221; O -0.862 -2.107 -3.113; H -1.268 -1.227 -3.317; H -0.428 -2.393 -3.930; O 2.490 1.082 -2.746; H 2.580 1.083 -3.711; H 2.855 0.216 -2.445; O 3.245 -1.336 -1.667; H 3.627 -1.351 -0.743; H 3.682 -2.045 -2.162; O -1.990 1.755 -5.779; H -1.345 2.479 -5.833; H -1.791 1.196 -6.548; O 6.428 -1.224 2.055; H 6.812 -0.333 2.093; H 7.081 -1.748 1.565; O -1.870 0.405 -3.394; H -2.668 0.659 -2.868; H -1.918 0.889 -4.253; O 1.836 4.640 3.885; H 2.029 5.454 3.398; H 1.186 4.162 3.322"}], "run_times": ["a search by a learned potential (OrbMol-v2, with a cheap continuum), with single points by B3LYP-D4 in C-PCM water in PySCF, 4 runs (3 to 25 atoms): 18 to 695 s each on 8 vCPUs (AMD EPYC, Intel Xeon).", "relaxation of the likeliest forms by B3LYP-D4 in C-PCM water, in PySCF, 7 runs (25 to 31 atoms): 296 to 2,894 s each on 16 vCPUs (AMD EPYC, Intel Xeon).", "a search by a learned potential (OrbMol-v2, with a cheap continuum), with single points and forces by B3LYP-D4 in C-PCM water in PySCF, 2 runs (25 atoms): 1,115 to 1,166 s each on 8 vCPUs (AMD EPYC).", "relaxation of the likeliest forms by B3LYP-D4 in C-PCM water, in PySCF, 2 runs (3 to 9 atoms): 17 to 30 s each on 4 vCPUs (AMD EPYC).", "vibrations by B3LYP-D4 in C-PCM water, in PySCF, 2 runs (3 to 9 atoms): 5 to 64 s each on 4 vCPUs (AMD EPYC, Intel Xeon).", "def2-TZVPD single points in PySCF, in four functionals in SMD water, and in ωB97M-V also in C-PCM and a vacuum, 14 runs (3 to 25 atoms): 11 to 2,075 s each on 4 vCPUs (AMD EPYC, Intel Xeon).", "vibrations by B3LYP-D4 in C-PCM water, in PySCF, 3 runs (22 to 25 atoms): 682 to 1,027 s each on 16 vCPUs (AMD EPYC).", "a search of outer waters by a learned potential (OrbMol-v2, with a cheap continuum), 5 runs (45 to 61 atoms): 724 to 1,452 s each on 32 vCPUs (AMD EPYC).", "relaxation with outer waters by B3LYP-D4 in C-PCM water, in PySCF, 2 runs (58 to 61 atoms): 1,407 to 1,666 s each on 32 vCPUs (AMD EPYC).", "vibrations with outer waters by B3LYP-D4 in C-PCM water, in PySCF, 12 runs (45 to 61 atoms): 1,414 to 5,527 s each on 32 vCPUs (AMD EPYC, Intel Xeon).", "def2-TZVPD single points in PySCF, in three functionals in SMD water, 2 runs (58 to 61 atoms): 1,259 to 1,464 s each on 32 vCPUs (AMD EPYC).", "relaxation with outer waters by B3LYP-D4 in C-PCM water, in PySCF, 3 runs (45 atoms): 525 to 1,038 s each on 16 vCPUs (AMD EPYC).", "def2-TZVPD single points in PySCF, in three functionals in SMD water, 3 runs (45 atoms): 602 to 894 s each on 16 vCPUs (AMD EPYC).", "a search by a learned potential (OrbMol-v2, with a cheap continuum), with single points by B3LYP-D4 in C-PCM water in PySCF, 2 runs (31 atoms): 661 to 921 s each on 16 vCPUs (AMD EPYC).", "a search by a learned potential (OrbMol-v2, with a cheap continuum), with single points and forces by B3LYP-D4 in C-PCM water in PySCF, 2 runs (31 atoms): 1,416 to 1,544 s each on 16 vCPUs (AMD EPYC).", "def2-TZVPD single points in PySCF, in four functionals in SMD water, and in ωB97M-V also in C-PCM and a vacuum, 6 runs (28 to 31 atoms): 958 to 3,068 s each on 8 vCPUs (AMD EPYC, Intel Xeon)."]}